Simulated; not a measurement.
{"formula": "Y3Au2Zn4", "space_group": "C2/m", "property": "Bader charges", "method": {"name": "r²SCAN, with Bader's analysis of the density", "program": "our DFT code", "known_error": "In our tests on over 100 crystals, our DFT code's and VASP's mean charges of an element differed by 0.01 e in the median, and by about 0.3 e at most, in perchlorates, where our DFT code's match a calculation with all the electrons."}, "notes": ["Sites are numbered by element in the order of the structure's list, and are given only where an element's atoms differ by 0.05 e or more.", "A Bader charge is not an oxidation state: in a salt it's usually smaller, and in an alloy it also counts how the atoms share the space.", "Our own script averages the atoms' charges, and gives any maximum of the density on a bond between two like atoms of a non-metal or metalloid to those atoms.", "Electrons between the atoms, as in an electride, count as an atom's unless the density has a maximum there.", "The values leave out spin–orbit coupling."], "structure": {"cell": {"a": 10.499, "b": 4.479, "c": 8.52, "beta": 113.98}, "sites": [["Y", "2a", 0, 0, 0], ["Y", "4i", 0.3269, 0, 0.34], ["Au", "4i", 0.3962, 0, 0.7293], ["Zn", "4i", 0.0431, 0, 0.3831], ["Zn", "4i", 0.2767, 0, 0.9489]], "relaxed_in": "r²SCAN", "starting_structure": "a calculated one from the Alexandria database"}, "values": {"mean_charges_e": {"Y": 1.72, "Au": -1.62, "Zn": -0.48}, "charges_of_unlike_sites_e": {"Zn1": -0.42, "Zn2": -0.55}, "mean_basin_volumes_Å3": {"Y": 15.8, "Au": 28.7, "Zn": 19.6}}, "ground_state": {"method": "r²SCAN", "program": "our DFT code", "energy_above_hull_meV_per_atom": 16, "magnetic_order": "none"}, "run_times": {"this_property": ["Our DFT code, r²SCAN single point with Bader charges (9 atoms, 525 k-points): 16 s on 16 vCPUs (AMD EPYC)."]}}